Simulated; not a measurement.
{"material": "amorphous SiO₂/largely crystalline HfO₂ with an oxide layer of 75% Pm and 25% W", "family": "dipole layers between amorphous silica and largely crystalline hafnia", "design": {"dopant": "W", "codopant": "Pm", "share": 75}, "added_cations_1e14_per_cm2": {"Pm": 5.44, "W": 1.81}, "method": "Learned potentials made this structure. NEP89 quenched the two films, and PET-MAD relaxed them, and then, with every mass set to 25 u, melted the middle of the stack at 5000 K, held it at 3200 K for 4.5 ps, cooled it to 1400 K in 9 ps and then to 100 K, and relaxed it. r²SCAN in our DFT code at 500 eV (PAW, Γ point, dipole correction) then relaxed it for up to 12 steps, towards 0.12 eV/Å. Atoms tagged 0 stayed where the potentials put them, and those tagged 2 moved as one body. The undoped stacks' and crystalline oxides' values were calculated beforehand in our DFT code, with the same PAW files. A threshold shift is the vacuum step of a blank, which is the same stack with a layer of HfO₂, less this stack's. The learned potential is poor for open 4f shells, so it melted La in place of Pm, and only the DFT relaxation tells the two apart. There Pm is trivalent, with its 4f electrons held in the core, so their levels are left out of the gap.", "check_against_measurements": "This method missed its check: for six elements, differences between mean shifts were 0.32 V off, where 0.25 was allowed and predicting no change gives 0.44. That supports a large change's direction, and not its size. The other quantities are unchecked. No measured shift was compared for Pm. No measured shift was compared for W.", "limits": "There is no silicon channel, gate metal or fixed charge, and the layer was put at the interface by hand. The potentials have no explicit long-range electrostatics. PET-MAD's energies favour large dipoles more than r²SCAN's do, so it probably exaggerates differences between layers. The slab's free faces can set its gap. The melt's height is fixed by an assumed volume for each oxide, which the added thickness mostly repeats.", "note": "This is one small glass. Its step scatters from glass to glass by 0.6 to 1.2 V, depending on the layer, so only the mean of many is a prediction. A state's shares are as our DFT code divides it among the atoms, and another division would give other shares.", "caution": "Some of these results are doubtful; see the notes after them.", "zero_of_the_shifts": "The blank only adds HfO₂ to HfO₂, which should shift nothing, yet its vacuum step lies 0.26 ± 0.05 V from that of the stack with no layer, for an unknown cause. So the zero of these shifts is unsure by about that much, and those from the blank were mostly more negative than the measured ones.", "threshold_shift_of_all_cells_V": {"mean": -0.418, "standard_error": 0.075, "cells": 128, "mean_from_the_stack_with_no_layer": -0.153}, "r2SCAN": {"vacuum_step_hafnia_less_silica_eV": -1.765, "slab_gap_eV": 3.545, "highest_filled_state_shares": {"O": 0.96, "Si": 0.0, "Hf": 0.04, "Pm": 0.0, "W": 0.0}, "lowest_empty_state_shares": {"O": 0.39, "Si": 0.01, "Hf": 0.04, "Pm": 0.03, "W": 0.53}, "threshold_shift_V": 0.121, "largest_force_left_eV_per_angstrom": 0.182, "dopants": {"Pm": {"effective_coordination_number": 5.53, "oxygen_bond_angstrom": 2.357, "share_of_its_oxygens_on_Si": 0.42, "share_of_its_oxygens_on_Hf": 0.42}, "W": {"effective_coordination_number": 4.34, "oxygen_bond_angstrom": 1.825, "share_of_its_oxygens_on_Si": 0.3, "share_of_its_oxygens_on_Hf": 0.2}}, "Si_O_Si_bridges": 42, "oxygens_on_one_Si": 12, "O_O_bonds": 0}, "structure_from_the_learned_potentials": {"cell_angstrom": [10.5, 10.5, 30.0], "elements": "O Si Si O O Si Si O O Si O O Si O O O O O Si O O O O O O O O O Si O O Si O O O Si Si O O O Si O O O Si O O Si O O Si Si Si O Si O O O O Si O O Si Si Si O Si Si O O O O O O Hf O Hf Hf O O O O Hf Hf O Hf O O O O O O Hf Hf O O Hf Hf O O Hf O O Hf Hf O O O O Hf Hf O O Hf O O Hf O O O O O Hf O O Hf O Hf O Hf O O O O Hf O O O Hf O O O O Hf O O O O Pm O Pm O O O O O O Pm O Pm Pm O O Pm W O W", "tags": "01110100000101101000111101010101000000001111011110100011100101011101100111221122212122111222121122112212222111121121112212121211122222121122112111111111111111111111111", "positions_angstrom": [[0.079, 10.281, 7.824], [9.693, 3.575, 10.7], [7.397, 5.458, 11.023], [0.722, 3.763, 10.027], [1.404, 2.57, 7.62], [7.132, 3.029, 9.25], [5.028, 10.358, 7.188], [2.867, 2.865, 5.51], [10.083, 4.404, 7.843], [9.795, 4.608, 6.232], [2.537, 8.238, 8.592], [8.714, 2.947, 9.589], [1.362, 2.436, 5.998], [8.866, 8.497, 11.898], [4.26, 6.461, 12.924], [9.0, 10.304, 5.665], [7.315, 7.013, 10.51], [5.268, 10.115, 8.767], [1.043, 3.939, 8.42], [8.203, 4.44, 5.881], [8.58, 9.198, 9.373], [6.653, 5.293, 12.475], [2.995, 9.528, 12.478], [6.59, 7.047, 14.411], [4.459, 1.349, 6.884], [0.63, 7.91, 13.16], [0.972, 0.906, 5.608], [6.595, 9.647, 10.947], [0.024, 10.211, 6.186], [9.397, 8.693, 15.084], [4.045, 9.175, 6.655], [3.242, 0.56, 12.136], [6.815, 3.069, 7.664], [0.403, 8.743, 5.665], [2.076, 5.134, 8.025], [9.358, 0.05, 8.876], [3.682, 5.298, 8.247], [0.218, 3.483, 5.472], [10.279, 6.094, 5.782], [7.656, 1.917, 5.545], [5.667, 6.013, 13.579], [2.477, 5.171, 15.246], [8.959, 4.934, 11.234], [3.788, 1.376, 13.493], [0.621, 7.326, 6.405], [3.962, 5.247, 9.82], [8.651, 0.109, 16.991], [5.698, 0.298, 10.173], [4.411, 0.704, 11.033], [2.228, 7.192, 6.194], [10.456, 8.844, 11.969], [4.264, 2.882, 6.356], [7.805, 0.562, 6.41], [8.265, 0.832, 7.955], [0.307, 1.136, 11.506], [6.454, 1.719, 9.928], [6.698, 4.434, 9.972], [6.435, 10.212, 6.406], [4.238, 3.925, 7.613], [4.027, 5.178, 15.839], [4.31, 6.599, 7.493], [1.392, 6.446, 10.305], [3.308, 7.849, 7.203], [0.046, 7.616, 14.728], [1.166, 7.694, 9.324], [10.121, 0.781, 10.078], [7.058, 3.302, 6.093], [7.804, 8.576, 10.663], [4.159, 6.719, 16.286], [5.545, 3.432, 5.476], [0.199, 7.421, 7.99], [9.977, 2.49, 11.885], [9.661, 7.32, 20.816], [9.865, 3.668, 15.56], [4.179, 3.802, 23.003], [0.297, 3.805, 24.477], [5.786, 9.015, 20.317], [5.749, 2.719, 17.235], [5.594, 5.557, 22.52], [3.064, 5.552, 22.715], [2.739, 0.301, 24.525], [7.112, 1.894, 18.675], [6.842, 2.052, 24.103], [0.522, 5.562, 20.319], [8.316, 5.553, 22.715], [6.843, 9.051, 24.103], [9.717, 2.03, 18.855], [1.695, 3.846, 20.723], [4.517, 7.356, 20.881], [7.988, 7.301, 24.527], [5.548, 3.805, 24.475], [5.592, 2.055, 22.518], [3.085, 3.857, 19.221], [1.594, 9.05, 24.105], [9.701, 0.291, 20.79], [9.661, 3.751, 20.811], [1.593, 5.551, 24.105], [4.18, 7.303, 23.004], [9.411, 5.487, 18.888], [6.936, 7.082, 20.161], [1.593, 2.052, 24.103], [0.297, 0.305, 24.476], [4.446, 5.44, 18.944], [9.43, 3.802, 23.003], [9.429, 7.304, 23.003], [0.297, 7.307, 24.479], [0.342, 2.056, 22.519], [5.613, 1.71, 15.582], [9.799, 9.042, 18.807], [8.527, 7.41, 19.0], [5.619, 5.582, 20.483], [3.066, 9.051, 22.715], [7.261, 4.047, 17.306], [8.488, 3.65, 19.035], [7.989, 0.301, 24.526], [1.758, 5.284, 18.651], [8.427, 0.264, 19.064], [4.41, 3.768, 20.912], [2.738, 7.299, 24.528], [3.065, 2.054, 22.714], [4.492, 9.258, 18.827], [8.315, 9.053, 22.715], [3.2, 0.4, 19.119], [2.739, 3.802, 24.529], [1.627, 7.337, 20.297], [9.429, 0.303, 23.002], [4.458, 0.39, 20.823], [5.883, 2.008, 20.474], [6.929, 3.907, 20.282], [4.178, 0.303, 23.002], [5.547, 0.307, 24.476], [0.344, 5.557, 22.521], [8.315, 2.054, 22.713], [5.546, 7.306, 24.478], [0.636, 9.088, 20.378], [0.344, 9.056, 22.519], [1.807, 2.513, 15.337], [2.009, 2.114, 18.863], [6.844, 5.551, 24.105], [5.594, 9.056, 22.52], [8.049, 7.057, 17.06], [6.976, 0.268, 20.599], [7.989, 3.801, 24.528], [0.604, 2.056, 20.414], [4.61, 2.227, 18.902], [5.229, 4.852, 14.722], [3.624, 0.851, 17.038], [10.238, 6.046, 14.802], [2.637, 5.175, 11.529], [1.766, 0.302, 20.649], [3.08, 7.333, 18.384], [1.256, 7.993, 15.76], [4.899, 9.655, 15.111], [4.135, 3.947, 16.907], [1.921, 1.374, 11.545], [1.074, 4.073, 13.133], [2.345, 10.322, 15.068], [3.136, 8.133, 14.241], [7.206, 9.092, 18.704], [0.4, 10.166, 16.579], [8.116, 5.356, 15.526], [1.818, 9.508, 18.464], [0.602, 8.765, 10.471], [7.25, 8.989, 16.063], [1.008, 3.996, 14.885], [0.032, 10.387, 12.498], [3.949, 0.668, 15.264]]}, "structure_after_r2SCAN": {"cell_angstrom": [10.5, 10.5, 30.0], "elements": "O Si Si O O Si Si O O Si O O Si O O O O O Si O O O O O O O O O Si O O Si O O O Si Si O O O Si O O O Si O O Si O O Si Si Si O Si O O O O Si O O Si Si Si O Si Si O O O O O O Hf O Hf Hf O O O O Hf Hf O Hf O O O O O O Hf Hf O O Hf Hf O O Hf O O Hf Hf O O O O Hf Hf O O Hf O O Hf O O O O O Hf O O Hf O Hf O Hf O O O O Hf O O O Hf O O O O Hf O O O O Pm O Pm O O O O O O Pm O Pm Pm O O Pm W O W", "tags": "01110100000101101000111101010101000000001111011110100011100101011101100111221122212122111222121122112212222111121121112212121211122222121122112111111111111111111111111", "positions_angstrom": [[0.079, 10.281, 7.824], [9.695, 3.699, 10.706], [7.367, 5.559, 10.917], [0.713, 3.826, 10.021], [1.404, 2.57, 7.62], [7.157, 3.08, 9.239], [5.028, 10.358, 7.188], [2.867, 2.865, 5.51], [10.083, 4.404, 7.843], [9.795, 4.608, 6.232], [2.537, 8.238, 8.592], [8.728, 3.051, 9.589], [1.362, 2.436, 5.998], [8.875, 8.561, 11.844], [4.182, 6.923, 12.636], [9.0, 10.304, 5.665], [7.292, 7.106, 10.4], [5.268, 10.115, 8.767], [1.043, 3.939, 8.42], [8.203, 4.44, 5.881], [8.568, 9.205, 9.33], [6.571, 5.519, 12.349], [2.899, 9.761, 12.301], [6.511, 7.456, 14.068], [4.459, 1.349, 6.884], [0.662, 8.044, 13.107], [0.972, 0.906, 5.608], [6.598, 9.731, 10.949], [0.024, 10.211, 6.186], [9.405, 9.005, 14.872], [4.045, 9.175, 6.655], [3.153, 0.761, 11.887], [6.815, 3.069, 7.664], [0.403, 8.743, 5.665], [2.076, 5.134, 8.025], [9.358, 0.05, 8.876], [3.682, 5.298, 8.247], [0.218, 3.483, 5.472], [10.279, 6.094, 5.782], [7.656, 1.917, 5.545], [5.562, 6.415, 13.284], [2.328, 5.547, 14.542], [8.915, 5.055, 11.199], [3.636, 1.703, 13.187], [0.621, 7.326, 6.405], [3.94, 5.264, 9.824], [8.481, 0.602, 16.46], [5.716, 0.364, 10.126], [4.386, 0.857, 10.871], [2.228, 7.192, 6.194], [10.457, 8.955, 11.898], [4.264, 2.882, 6.356], [7.805, 0.562, 6.41], [8.265, 0.832, 7.955], [0.232, 1.242, 11.446], [6.514, 1.756, 9.914], [6.677, 4.498, 9.91], [6.435, 10.212, 6.406], [4.238, 3.925, 7.613], [3.74, 5.583, 15.388], [4.31, 6.599, 7.493], [1.328, 6.537, 10.335], [3.308, 7.849, 7.203], [0.047, 7.891, 14.679], [1.15, 7.743, 9.309], [10.011, 0.84, 10.072], [7.058, 3.302, 6.093], [7.786, 8.642, 10.624], [3.859, 7.114, 15.882], [5.545, 3.432, 5.476], [0.199, 7.421, 7.99], [9.896, 2.562, 11.871], [9.392, 7.836, 20.299], [9.325, 4.063, 14.65], [3.906, 4.328, 22.479], [0.024, 4.331, 23.954], [5.51, 9.493, 19.78], [5.444, 3.126, 16.74], [5.322, 6.083, 21.996], [2.792, 6.078, 22.191], [2.466, 0.827, 24.002], [6.834, 2.366, 18.144], [6.57, 2.577, 23.58], [0.251, 6.074, 19.784], [8.044, 6.078, 22.192], [6.571, 9.577, 23.58], [9.44, 2.553, 18.342], [1.407, 4.365, 20.181], [4.247, 7.868, 20.386], [7.716, 7.827, 24.003], [5.275, 4.331, 23.952], [5.319, 2.581, 21.994], [2.82, 4.394, 18.691], [1.321, 9.576, 23.581], [9.439, 0.794, 20.247], [9.381, 4.259, 20.301], [1.321, 6.077, 23.582], [3.908, 7.828, 22.481], [9.134, 5.975, 18.382], [6.649, 7.6, 19.633], [1.321, 2.577, 23.58], [0.025, 0.831, 23.953], [4.127, 6.016, 18.426], [9.158, 4.328, 22.48], [9.157, 7.83, 22.48], [0.024, 7.833, 23.956], [0.07, 2.582, 21.996], [5.538, 2.149, 15.026], [9.558, 9.528, 18.266], [8.262, 7.905, 18.51], [5.309, 6.102, 19.96], [2.793, 9.577, 22.192], [6.958, 4.525, 16.824], [8.195, 4.153, 18.544], [7.716, 0.827, 24.002], [1.467, 5.814, 18.112], [8.177, 0.762, 18.504], [4.109, 4.351, 20.405], [2.466, 7.825, 24.004], [2.792, 2.58, 22.19], [4.173, 9.702, 18.345], [8.043, 9.579, 22.192], [2.969, 0.922, 18.639], [2.467, 4.327, 24.005], [1.35, 7.86, 19.751], [9.156, 0.829, 22.478], [4.205, 0.9, 20.31], [5.65, 2.499, 19.979], [6.638, 4.409, 19.773], [3.906, 0.829, 22.479], [5.274, 0.832, 23.952], [0.072, 6.083, 21.997], [8.043, 2.579, 22.19], [5.274, 7.831, 23.955], [0.381, 9.621, 19.862], [0.071, 9.581, 21.996], [1.241, 3.023, 15.137], [1.762, 2.61, 18.343], [6.571, 6.077, 23.581], [5.321, 9.581, 21.997], [7.811, 7.492, 16.604], [6.718, 0.743, 20.053], [7.717, 4.327, 24.004], [0.341, 2.572, 19.882], [4.348, 2.802, 18.49], [5.085, 5.285, 14.433], [3.814, 1.429, 16.639], [10.153, 6.347, 14.887], [2.66, 5.416, 11.542], [1.519, 0.829, 20.163], [2.728, 7.844, 17.864], [1.247, 8.347, 15.672], [4.925, 9.922, 14.737], [3.803, 4.366, 16.471], [1.825, 1.507, 11.299], [0.828, 4.434, 12.696], [2.361, 10.683, 14.951], [3.022, 8.457, 14.054], [6.946, 9.589, 18.118], [0.206, 10.573, 16.168], [7.82, 5.767, 15.156], [1.562, 10.067, 17.972], [0.599, 8.876, 10.407], [7.191, 9.389, 15.617], [0.562, 4.465, 14.431], [0.026, 10.493, 12.462], [4.013, 0.965, 14.872]]}, "notes_on_the_results": {"known_limit": "Where our DFT code holds a lanthanide's 4f shell in the core, it uses pslibrary's PAW files with an added f projector. That projector was set by agreement with VASP, so a repeat in VASP isn't wholly independent. "}, "run_times": ["melt and quench of 2 cells with the learned potential PET-MAD, 64 runs (167 atoms): 3,200 to 5,192 s each on 4 vCPUs (AMD EPYC, Intel Xeon).", "r²SCAN relaxation in our DFT code, 128 runs (167 atoms): 168 to 844 s each on 16 vCPUs (AMD EPYC, Intel Xeon).", "HSE06 single point in our DFT code, 4 runs (167 atoms): 476 to 1,114 s each on 16 vCPUs (AMD EPYC, Intel Xeon)."]}